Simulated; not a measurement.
{"formula": "GdMg", "space_group": "P4/mmm", "property": "magnetic ground state among collinear orders", "method": {"name": "r²SCAN", "program": "dft", "known_error": "On compounds whose moments are Gd's in our tests, it told rightly whether a magnet has a net moment or is an antiferromagnet in 74 of 88, and gave a net moment to 14 of the 68 antiferromagnets. Its competing phases and elements may have used one too. Put on one zero, their energies agreed within 0.13 meV per atom in nine of ten, but about one magnetic run in fifty ended in another state."}, "notes": ["The moments are spins alone, and a site's is that within a sphere whose radius is about 0.4 of its atom's shortest bond.", "r²SCAN can choose the wrong magnetic order in a metal."], "caution": "Some of these results are doubtful; see the notes after them.", "structure": {"cell": {"a": 3.95, "c": 3.622}, "sites": [["Gd", "1a", 0, 0, 0], ["Mg", "1d", 0.5, 0.5, 0.5]], "relaxed_in": "r²SCAN", "starting_structure": "a measured one from the Crystallography Open Database"}, "values": {"magnetic_order": "antiferromagnetic", "kind_of_order_is_decided_in_this_method": true, "net_moment_μB_per_formula_unit": 0.0, "site_moments_μB": {"Gd": [7.53, -7.53]}, "list_of_orders": [{"order": "parallel spins", "energy_meV_per_magnetic_atom": 0}, {"order": "the ground state's order (spins opposed in 2/3 of the Gd–Gd pairs at 3.83 Å and 2/3 at 5.42 Å)", "energy_meV_per_magnetic_atom": 11.7}, {"order": "spins opposed in 1/3 of the Gd–Gd pairs at 3.83 Å and 2/3 at 5.42 Å", "energy_meV_per_magnetic_atom": 15.5}, {"order": "spins opposed in 1/3 of the Gd–Gd pairs at 3.83 Å and half at 5.42 Å", "energy_meV_per_magnetic_atom": 17.8}, {"order": "spins opposed in all of the Gd–Gd pairs at 3.83 Å and none at 5.42 Å", "energy_meV_per_magnetic_atom": 93}]}, "measured": ["The measured net moment is about 5 μB per formula unit, the net moment of a canted state, at a low temperature, by magnetisation measurements (Petit et al., arXiv:1508.04297, 2015).", "A measured moment includes the orbital part, which a calculation without spin–orbit coupling leaves out.", "Measured on GdMg (Pm-3m): net moment 2.5 μB/atom (roughly, the net moment of a canted state, at a low temperature, by magnetisation measurements)."], "ground_state": {"method": "r²SCAN", "program": "dft", "energy_above_hull_meV_per_atom": 0}, "notes_on_the_results": {"notes": ["By their coarse meshes of k-points, the list's energies can be several meV off.", "The crystal's relaxation began in space group Pm-3m with 2 atoms in the primitive cell, and didn't keep that symmetry.", "Learned potentials relaxed some other structures of this formula and put them higher, and DFT didn't calculate them, so one may still be lower.", "Spins are parallel out to 3.62 Å, and opposed in all of the Gd–Gd pairs at 3.95 Å and in all at 5.36 Å. The spins form alternating (110) layers, 2.8 Å apart.", "This is the lowest state found from five collinear starts. The list's distances and energies, per Gd, are from rougher runs with fewer k-points, on the structure relaxed from parallel spins. With the two compared states relaxed and with the full k-points, this state lies 10.7 meV per Gd below parallel spins.", "This order ends lower than in the list, after a relaxation that strains the crystal by up to 5.7%."]}}